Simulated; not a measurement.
{"formula": "TiCr2", "space_group": "P6_3/mmc", "property": "the elastic constants, and the bulk, shear and Young's moduli", "method": {"name": "small strains, starting from the crystal as relaxed in MS2", "program": "VASP 6.6.1", "run_in": "MS2", "as_run": ["VASP strained the relaxed crystal, in MS2."], "in_general": "The cell is strained slightly along each independent direction, its atoms are relaxed, and the elastic constants are read from the stresses, in the ground state's own method and magnetic order. The moduli are Hill's means for a dense polycrystal at 0 K. They say how a perfect crystal gives at first, and nothing of when it yields or breaks. Our DFT code, VASP or ABINIT gives the forces and stresses, and our own scripts fit the constants to them. Outside our DFT code they also relax the atoms, and they correct VASP's stress for its cutoff."}, "notes": ["VASP strained the relaxed crystal, in MS2."], "values": {"bulk_modulus_in_GPa": 216, "shear_modulus_in_GPa": 69, "Young's_modulus_in_GPa": 187}, "structure": {"cell": {"a": 4.849, "c": 7.76}, "sites": [["Ti", "4f", "1/3", "2/3", 0.0601], ["Cr", "2a", 0, 0, 0], ["Cr", "6h", 0.8304, 0.6608, 0.25]], "relaxed_in": "MS2", "starting_structure": "a measured one from the Crystallography Open Database"}, "notes_on_the_results": {"notes": ["Elastic constants in GPa (atoms relaxed under strains of about 2%, x along a and y in the plane of a and b): C₁₁ = 335, C₁₂ = 156, C₁₃ = 161, C₃₃ = 321, C₄₄ = 49.2.", "A polycrystal, by Hill's mean: bulk modulus 216 GPa, shear modulus 69.0 GPa, Young's modulus 187 GPa, Poisson's ratio 0.36."]}, "run_times": {"this_calculation": ["The learned potential PET-OMat, finite-difference Hessian to precondition DFT's relaxation, 4 runs (12 atoms): 8 to 11 s each on 4 vCPUs, summing to 38 s.", "VASP, MS2 relaxation in a fixed cell for the elastic constants, 2 runs (12 atoms, 1,152 k-points, 2 steps): 35 to 38 min each on 16 vCPUs (AMD EPYC).", "VASP, MS2 relaxation in a fixed cell for the elastic constants, 2 runs (12 atoms, 1,152 k-points, 3 steps): 40 to 63 min each on 32 vCPUs.", "Together these used 74 vCPU-hours."]}}